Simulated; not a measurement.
{"title": "Pb in place of Ge, by its depth in H-covered Ge(110)", "sort": "surface segregation", "process": "epitaxy on Ge from the vapour, or its doping, pretreatment or contamination", "equation": "Pb (deep) + Ge (shallow) → Pb (shallow) + Ge (deep)", "surface": "H-covered Ge(110): unreconstructed. Each dangling bond bears H.", "series": [{"series": "surface segregation, as the dopant changes (crystal: Ge; face: (110); cover: H)", "what_changes": "the dopant", "here": "Pb"}, {"series": "surface segregation, as the crystal changes (dopant: Pb; face: (110); cover: H)", "what_changes": "the crystal", "here": "Ge"}, {"series": "surface segregation, as the face changes (dopant: Pb; crystal: Ge; cover: H)", "what_changes": "the face", "here": "(110)"}, {"series": "surface segregation, as the cover changes (dopant: Pb; crystal: Ge; face: (110))", "what_changes": "the cover", "here": "H"}], "method": {"slab": "The slab has 9 atomic layers, and was built at the bulk's r²SCAN+rVV10 lattice constants. Its lowest layer is held, as is the underside's ending of H. The top's reconstruction and cover were chosen, and weren't tested against others. The dopant was relaxed from the lattice's sites. No other form, such as an interstitial, was searched for. For this record DFT relaxed all but the 24 held atoms of the slab's 132 (PbGe₁₀₇H₂₄), in a periodic cell of 12.00 by 11.31 Å at 90° (1.36 nm²) that is 32.5 Å high.", "dft": "Plane-wave PAW DFT in our DFT code, with a cutoff of 510 eV (around which the plane waves fade out), a 2×2 mesh of k-points shifted from Γ by 0.5 and 0.5 of a step, Gaussian smearing of 0.02 eV and a dipole correction. Structures were converged on r²SCAN+rVV10's own forces, to 0.03 eV/Å unless a doubt says otherwise, by our optimiser, in which a learned potential only chooses the next point. Each energy is then a single point with a search for lower electronic states, magnetic ones included. The values in HSE06-D3(BJ), rev-vdW-DF2, RPBE and ωB97M-V are such single points on r²SCAN+rVV10's structures, and not those methods' own minima or saddles. RPBE has no dispersion term, so can put a state that dispersion binds, as it does a large adsorbed molecule, far too high.", "search": "Each slab was relaxed by DFT from the built lattice, with no search for rebuilt forms, so a lower form may exist."}, "known_errors": ["This sort of step missed our check against measurements. Against 6 measured segregation enthalpies on Si(001) and Ge(001), r²SCAN+rVV10 was off by 0.29 eV on average (53% of their mean size), and too low in 4. On the same structures the error was 0.30 eV (53%) in HSE06-D3(BJ), 0.26 eV (47%) in rev-vdW-DF2, 0.28 eV (51%) in RPBE. Of 9 differences over 0.3 eV between those cases, r²SCAN+rVV10 had the right sign in 8, and was off by 0.39 eV (72%) on average. The references are all one laboratory's, from growth that may not have reached equilibrium, and no compound was checked.", "On our structures, mostly of non-metals, VASP's single points repeated 133 of r²SCAN+rVV10's barriers to 0.008 eV on average (1% of their mean size), and 159 reaction energies to 0.012 eV (1%). A finer k-mesh moved such values by under 0.01 eV on average (under 1%), and by 0.17 eV at most.", "Segregation energies can depend more on the k-mesh than that average, where the dopant gives a carrier. A dopant can also give its carrier to the surface's own states, and its energy then needn't have levelled off by the deep reference's layer.", "Energies are electronic ones, extrapolated to no smearing, with no zero-point, thermal or entropy terms and no spin–orbit coupling. They hold for this slab and coverage, and the slab's size wasn't varied for this case."], "values": [{"quantity": "segregation energy to the top atomic layer", "definition": "The neutral slab's energy with the Pb atom there, less that with it in the sixth atomic layer, so it's negative where the shallower site is favoured. There is one Pb atom to 136 Å² of the face, so neither state is the dilute bulk's. In a covered site the Pb atom starts bonded to that site's H.", "eV": {"r²SCAN+rVV10": 0.13, "HSE06-D3(BJ)": 0.18, "rev-vdW-DF2": 0.08, "RPBE": 0.08, "ωB97M-V": 0.14}, "agreement": "The slab's 4 methods with dispersion agree on the sign, and span 0.10 eV, or 77% of r²SCAN+rVV10's value. RPBE, without dispersion, has the same sign as r²SCAN+rVV10."}, {"quantity": "segregation energy to the second atomic layer", "definition": "As for the value before, at this site.", "eV": {"r²SCAN+rVV10": -0.08, "HSE06-D3(BJ)": -0.05, "rev-vdW-DF2": -0.09, "RPBE": -0.1, "ωB97M-V": -0.08}, "agreement": "The slab's 4 methods with dispersion agree on the sign, and span 0.04 eV. RPBE, without dispersion, has the same sign as r²SCAN+rVV10."}, {"quantity": "segregation energy to the third atomic layer", "definition": "As for the value before, at this site.", "eV": {"r²SCAN+rVV10": -0.02, "HSE06-D3(BJ)": -0.01, "rev-vdW-DF2": -0.02, "RPBE": -0.02, "ωB97M-V": -0.02}, "agreement": "The slab's 4 methods with dispersion agree on the sign, and span 0.01 eV."}, {"quantity": "segregation energy to the fourth atomic layer", "definition": "As for the value before, at this site.", "eV": {"r²SCAN+rVV10": -0.01, "HSE06-D3(BJ)": -0.01, "rev-vdW-DF2": -0.01, "RPBE": -0.01, "ωB97M-V": -0.01}, "agreement": "The slab's 4 methods with dispersion agree on the sign, and span 0.00 eV."}], "states": {"about": "All of these are r²SCAN+rVV10's, unless a key names another method. An atom's number is its place in the cell, and a bonded neighbour is any atom within about 1.3 times the sum of the covalent radii, which at a saddle can be a mere contact. Bader's charges are left out where their basins were doubtful, and on a slab with covalent bonds between like atoms, where their signs can mislead. Löwdin's are on another scale, and are too positive by the electrons that their orbitals miss, as their mean shows. A slab's gap and edges are those of the whole thin slab at its k-points, surface states and underside included, so they aren't the material's own. Those points omit Γ, so they can overstate even the slab's gap, and serve only to compare states. The dipole is the whole cell's, and is positive where its positive end is on top.", "each": [{"state": "Pb in the top atomic layer", "formula": "PbGe₁₀₇H₂₄", "forms_relaxed_by_dft": 1, "bonded_neighbours_Å": {"Pb8": "H131 1.78, Ge5 2.64, Ge4 2.64, Ge20 2.69"}, "loewdin_charges_e": {"Pb8": 0.25, "mean of all atoms": 0.03}, "gap_eV": {"r²SCAN+rVV10": 1.44, "HSE06-D3(BJ)": 1.81}, "band_edges_from_the_vacuum_eV": {"r²SCAN+rVV10": {"highest_filled": -4.65, "lowest_empty": -3.22}, "HSE06-D3(BJ)": {"highest_filled": -4.81, "lowest_empty": -3.0}}, "dipole_e_Å": -0.01, "positions_Å": "Ge4 1.84 4.13 23.27; Ge5 6.16 4.13 23.27; Pb8 4.00 5.65 23.47; Ge20 4.00 7.12 21.22; H131 4.00 6.70 24.91"}, {"state": "Pb in the second atomic layer", "formula": "PbGe₁₀₇H₂₄", "forms_relaxed_by_dft": 1, "bonded_neighbours_Å": {"Pb20": "Ge23 2.65, Ge22 2.65, Ge32 2.66, Ge8 2.67"}, "loewdin_charges_e": {"Pb20": 0.17, "mean of all atoms": 0.03}, "gap_eV": {"r²SCAN+rVV10": 1.42, "HSE06-D3(BJ)": 1.79}, "band_edges_from_the_vacuum_eV": {"r²SCAN+rVV10": {"highest_filled": -4.61, "lowest_empty": -3.19}, "HSE06-D3(BJ)": {"highest_filled": -4.76, "lowest_empty": -2.97}}, "dipole_e_Å": 0.02, "positions_Å": "Ge8 4.00 5.41 23.51; Pb20 4.00 7.02 21.39; Ge22 1.88 8.60 21.27; Ge23 6.12 8.60 21.27; Ge32 4.00 5.58 19.16"}, {"state": "Pb in the third atomic layer", "formula": "PbGe₁₀₇H₂₄", "forms_relaxed_by_dft": 1, "bonded_neighbours_Å": {"Pb32": "Ge28 2.63, Ge29 2.63, Ge44 2.64, Ge20 2.64"}, "loewdin_charges_e": {"Pb32": 0.16, "mean of all atoms": 0.03}, "gap_eV": {"r²SCAN+rVV10": 1.4, "HSE06-D3(BJ)": 1.77}, "band_edges_from_the_vacuum_eV": {"r²SCAN+rVV10": {"highest_filled": -4.61, "lowest_empty": -3.21}, "HSE06-D3(BJ)": {"highest_filled": -4.76, "lowest_empty": -3.0}}, "dipole_e_Å": 0.01, "positions_Å": "Ge20 4.00 7.18 21.46; Ge28 1.87 4.13 19.25; Ge29 6.13 4.13 19.25; Pb32 4.00 5.67 19.29; Ge44 4.00 7.17 17.11"}, {"state": "Pb in the fourth atomic layer", "formula": "PbGe₁₀₇H₂₄", "forms_relaxed_by_dft": 1, "bonded_neighbours_Å": {"Pb44": "Ge46 2.63, Ge47 2.63, Ge56 2.64, Ge32 2.64"}, "loewdin_charges_e": {"Pb44": 0.17, "mean of all atoms": 0.03}, "gap_eV": {"r²SCAN+rVV10": 1.39, "HSE06-D3(BJ)": 1.75}, "band_edges_from_the_vacuum_eV": {"r²SCAN+rVV10": {"highest_filled": -4.6, "lowest_empty": -3.21}, "HSE06-D3(BJ)": {"highest_filled": -4.75, "lowest_empty": -3.0}}, "dipole_e_Å": 0.01, "positions_Å": "Ge32 4.00 5.55 19.42; Pb44 4.00 7.07 17.26; Ge46 1.86 8.60 17.25; Ge47 6.14 8.60 17.25; Ge56 4.00 5.55 15.10"}, {"state": "Pb in the sixth atomic layer", "formula": "PbGe₁₀₇H₂₄", "forms_relaxed_by_dft": 1, "bonded_neighbours_Å": {"Pb68": "Ge70 2.63, Ge71 2.63, Ge80 2.63, Ge56 2.63"}, "loewdin_charges_e": {"Pb68": 0.17, "mean of all atoms": 0.03}, "gap_eV": {"r²SCAN+rVV10": 1.39, "HSE06-D3(BJ)": 1.75}, "band_edges_from_the_vacuum_eV": {"r²SCAN+rVV10": {"highest_filled": -4.6, "lowest_empty": -3.21}, "HSE06-D3(BJ)": {"highest_filled": -4.75, "lowest_empty": -3.0}}, "dipole_e_Å": 0.01, "positions_Å": "Ge56 4.00 5.55 15.42; Pb68 4.00 7.07 13.27; Ge70 1.86 8.60 13.25; Ge71 6.14 8.60 13.25; Ge80 4.00 5.56 11.11"}]}, "run_times": ["r²SCAN+rVV10 relaxation in our DFT code, with the learned potential PET-MAD choosing the steps, 5 runs (132 atoms): 135 to 522 s each on 16 vCPUs (AMD EPYC, Intel Xeon).", "r²SCAN+rVV10 single point in our DFT code, with a search for lower electronic states, 5 runs (132 atoms): 353 to 827 s each on 16 vCPUs (AMD EPYC, AMD EPYC 9755, Intel Xeon, Intel Xeon 6975P-C).", "rev-vdW-DF2 single point in our DFT code, with a search for lower electronic states, 5 runs (132 atoms): 172 to 441 s each on 16 vCPUs (AMD EPYC, AMD EPYC 9755, Intel Xeon).", "RPBE single point in our DFT code, with a search for lower electronic states, 5 runs (132 atoms): 217 to 309 s each on 16 vCPUs (AMD EPYC, Intel Xeon).", "HSE06-D3(BJ) single point in our DFT code, with a search for lower electronic states, 5 runs (132 atoms): 36 to 40 s each on one H100.", "ωB97M-V single point in our DFT code, with a search for lower electronic states, 5 runs (132 atoms): 103 to 110 s each on one H100."]}